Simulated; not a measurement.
{"formula": "Hg2BrF3", "space_group": "C2/m", "property": "Bader charges", "method": {"name": "r²SCAN+rVV10, with Bader's analysis of the density", "program": "our DFT code", "known_error": "In our tests on over 100 crystals, our DFT code's and VASP's mean charges of an element differed by 0.01 e in the median, and by about 0.3 e at most, in perchlorates, where our DFT code's match a calculation with all the electrons."}, "notes": ["Sites are numbered by element in the order of the structure's list, and are given only where an element's atoms differ by 0.05 e or more.", "A Bader charge is not an oxidation state: in a salt it's usually smaller, and in an alloy it also counts how the atoms share the space.", "Our own script averages the atoms' charges, and gives any maximum of the density on a bond between two like atoms of a non-metal or metalloid to those atoms.", "The values leave out spin–orbit coupling.", "The remaining notes are on the crystal's structure and ground state.", "The gap of a halide in r²SCAN+rVV10 is typically 25 to 35% too narrow, by our tests."], "structure": {"cell": {"a": 12.984, "b": 4.03, "c": 8.659, "beta": 110.03}, "sites": [["Hg", "4i", 0.1135, 0, 0.3925], ["Hg", "4i", 0.3495, 0, 0.2052], ["Br", "4i", 0.145, 0, 0.0817], ["F", "4i", 0.0825, 0, 0.6468], ["F", "4i", 0.309, 0, 0.4649], ["F", "4i", 0.478, 0, 0.7494]], "relaxed_in": "r²SCAN+rVV10", "starting_structure": "a calculated one from the Alexandria database"}, "values": {"mean_charges_e": {"Hg": 1.19, "Br": -0.29, "F": -0.69}, "charges_of_unlike_sites_e": {"Hg1": 1.3, "Hg2": 1.07}, "mean_basin_volumes_Å3": {"Hg": 18.6, "Br": 30.3, "F": 12.9}}, "ground_state": {"method": "r²SCAN+rVV10", "program": "our DFT code", "energy_above_hull_meV_per_atom": 15, "magnetic_order": "none"}, "notes_on_the_results": {"notes": ["The remaining notes are on the crystal's structure and ground state.", "The crystal's relaxation began in space group P-1 with 12 atoms in the primitive cell, and ended within 0.03 Å of the higher symmetry of space group C2/m."]}, "run_times": {"this_property": ["Our DFT code, r²SCAN+rVV10 single point with Bader charges (12 atoms, 180 k-points): 18 s on 16 vCPUs (Intel Xeon)."]}}